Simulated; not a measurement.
{"formula": "FrPbAs", "space_group": "R3m", "property": "effective masses", "method": {"name": "r²SCAN+rVV10 without spin–orbit coupling or phonons, as the bare bands' conductivity masses, averaged over each edge's carriers at 300 K", "program": "The DFT code and BoltzTraP2 26.3.1"}, "notes": ["A carrier's mass is the harmonic mean over directions.", "The distance to the next band is the least at one k-point, among the states within 0.1 eV of the edge.", "Spin–orbit coupling on its heavy atoms can change the masses markedly.", "Coordinates of k are in the reciprocal axes of the conventional cell.", "The remaining notes are on the crystal's structure and ground state.", "Nearly all the compounds of Fr from which the hull is built are copies of like elements' compounds, so a missing competing phase is likelier than usual.", "The ground state's two gaps alone don't show whether spin–orbit coupling has inverted the bands.", "Without spin–orbit coupling, the gap in r²SCAN+rVV10 of a compound of Pb, Bi or Po can be far wider than the real one, as it is in PbTe and Bi₂Te₃.", "With spin–orbit coupling a gap in r²SCAN+rVV10 is usually too narrow, unless the bands are inverted, so it needn't be nearer the real one than the gap without."], "caution": "Some of these results are doubtful; see the notes after them.", "values": {"electron_mass_mₑ": 0.56, "electron_masses_by_direction_mₑ": {"in the ab plane": 0.48, "along c": 0.86}, "electron_density_of_states_mass_mₑ": 0.7, "effective_density_of_conduction_states_at_300_K_per_cm3": 1.5e+19, "conduction_bottom_at": "zone-boundary point k = (0, 0, 1.5)", "distance_to_the_next_conduction_band_eV": 1.24, "hole_mass_mₑ": 0.38, "hole_masses_by_direction_mₑ": {"in the ab plane": 0.43, "along c": 0.31}, "hole_density_of_states_mass_mₑ": 1.5, "effective_density_of_valence_states_at_300_K_per_cm3": 4.4e+19, "valence_top_at": "near k = (0.05, 0.07, 1.46)", "distance_to_the_next_valence_band_eV": 0.71}, "structure": {"cell": {"a": 4.355, "c": 20.867}, "sites": [["Fr", "3a", 0, 0, 0], ["Pb", "3a", 0, 0, 0.484], ["As", "3a", 0, 0, 0.2139]], "relaxed_in": "r²SCAN+rVV10", "starting_structure": "a guess, made by putting other elements into another crystal's structure, with its cell estimated from like compounds, by learned potentials and a fit to DFT's volumes"}, "ground_state": {"method": "r²SCAN+rVV10", "program": "dft", "energy_above_hull_meV_per_atom": 0, "magnetic_order": "none"}, "notes_on_the_results": {"notes": ["Spin–orbit coupling may invert these bands, which would make these masses false."], "on_the_method": {"known_error": "Spin–orbit coupling takes much of this crystal's gap, so these masses can be far off, which our tests don't cover."}}, "run_times": {"this_property": ["r²SCAN+rVV10 single point with band energies, 7 runs (3 atoms, 196 k-points): from 21 s (bands at 58 k-points) to 64 s (bands at 320 k-points) on 4 vCPUs (Intel Xeon), summing to 5.2 min.", "BoltzTraP2, band interpolation and Boltzmann transport (3 atoms, 2 bands, 724 irreducible k-points): 37 s on 4 vCPUs (AMD EPYC).", "Together these used 23 vCPU-minutes."]}}